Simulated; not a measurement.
{"formula": "VCl3·6H2O", "space_group": "P2_1/c", "property": "magnetic ordering temperature, exchange couplings and magnons", "method": {"name": "r²SCAN+U+rVV10 (U = 1 eV on V) fit to collinear orders' energies, with a classical Monte Carlo", "program": "The DFT code and UppASD 6.0.2", "known_error": "On oxides and fluorides with a U it was mostly too low, and came within a quarter of the measured ordering temperature for 7 of 9 in our first test but only 1 of 11 in a second, where it gave 0.1 to 2 times the measured one, and it was far too high for a ferromagnetic iodide."}, "notes": ["These values belong to the calculated collinear order, which may well not be the real one, and another order would have others.", "The couplings are from the energies of collinear orders, with the relaxed crystal held. 13 runs were made, in cells of up to 88 atoms. The k-meshes have 12 to 24 points.", "The Curie–Weiss temperature is much rougher than an ordering temperature, and can have the wrong sign where couplings compete.", "A coupling's neighbours are the number of such pairs that an atom of its first site has, on average.", "With the same couplings, quantum spins S would have mean-field and Curie–Weiss temperatures (S + 1)/S times as large as these classical ones.", "With a U the couplings and magnons may still be too strong. Classical spins order too low, which can hide that in the temperature.", "The remaining notes are on the crystal's structure and ground state.", "In our tests on oxides, the gap in r²SCAN with a U missed measured ones by 0.5 eV on average, and was about as often too wide as too narrow.", "r²SCAN+U+rVV10 can choose the wrong magnetic order, or give one to a crystal that really has none."], "caution": "The crystal's structure or ground state is in some doubt; see the notes after the results.", "values": {"curie_temperature_K": 0.31, "mean_field_temperature_K": 0.47, "curie_weiss_temperature_K": 0.47, "model_keeps_the_order": true, "magnon_bandwidth_meV": 0.24, "spin_wave_stiffness_meV_Å2": 0.42, "exchange_stiffness_pJ_per_m": 0.0, "mean_spins_with_what_they_induce_μB": {"V": 2.0}, "chief_couplings": [{"pair": "V–V", "distance_Å": 6.24, "neighbours": 2, "J_meV": 0.0}, {"pair": "V–V", "distance_Å": 6.44, "neighbours": 2, "J_meV": 0.01}, {"pair": "V–V", "distance_Å": 6.56, "neighbours": 4, "J_meV": 0.02}, {"pair": "V–V", "distance_Å": 8.65, "neighbours": 4, "J_meV": 0.01}, {"pair": "V–V", "distance_Å": 8.96, "neighbours": 2, "J_meV": -0.01}]}, "structure": {"cell": {"a": 6.44, "b": 6.236, "c": 11.555, "beta": 97.56}, "sites": [["V", "2a", 0, 0, 0], ["O", "4e", 0.0869, 0.2266, 0.4299], ["O", "4e", 0.1782, 0.6626, 0.4012], ["O", "4e", 0.2055, 0.4995, 0.1972], ["H", "4e", 0.0112, 0.6291, 0.1185], ["H", "4e", 0.1989, 0.6018, 0.3233], ["H", "4e", 0.208, 0.1579, 0.6944], ["H", "4e", 0.2242, 0.1579, 0.4505], ["H", "4e", 0.3052, 0.7388, 0.4343], ["H", "4e", 0.3307, 0.5416, 0.1638], ["Cl", "2d", 0.5, 0, 0.5], ["Cl", "4e", 0.2835, 0.014, 0.1555]], "relaxed_in": "r²SCAN+U+rVV10 (U = 1 eV on V)", "starting_structure": "a calculated one from the Materials Project"}, "ground_state": {"method": "r²SCAN+U+rVV10", "program": "dft", "energy_above_hull_meV_per_atom": 0, "magnetic_order": "ferromagnetic", "kind_of_order_is_decided_in_this_method": false}, "notes_on_the_results": {"notes": ["They are fitted to E = −Σ J e·e over pairs of unit vectors, so a positive J favours parallel spins. There are 5 couplings, out to 9.0 Å, which take in those of longer bonds. The fit has no separate term for one bond within that reach, at 8.96 Å, so its coupling is either missing or taken in by others. The fit misses the energies by 0.00 meV per spin, where those energies span 0.12 meV per spin.", "All of one atom's couplings add up to: V +0.12 meV.", "In the model this order is stable against every small turn, so no spiral, canting or other order lies lower.", "The magnons are from linear spin-wave theory without anisotropy. Their stiffness is the geometric mean of three principal values that run from 0.06 to 2.0 meV Å².", "The remaining notes are on the crystal's structure and ground state.", "The magnetic order is undecided, since the lowest states are too close to rank with confidence.", "The gap depends on the order: in r²SCAN+U+rVV10 and on the same k-points, another state, with opposed spins and no net moment, has a gap that is 0.07 eV wider."]}, "run_times": {"this_property": ["r²SCAN+U+rVV10 single point, 13 runs (spin-polarised): from 12 s (44 atoms, 24 k-points) to 41 s (88 atoms, 12 k-points) on 16 vCPUs (AMD EPYC), summing to 5.0 min.", "UppASD, classical Heisenberg Monte Carlo temperature scan with the model's ground state and spin waves (2 spins and 14 couplings per cell, supercells of some thousands of spins): 20 s on 16 vCPUs (AMD EPYC).", "Together these used 86 vCPU-minutes."]}}